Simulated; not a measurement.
{"formula": "MgNbNi2Sn2", "space_group": "R3m", "property": "Bader charges", "method": {"name": "r²SCAN, with Bader's analysis of the density", "program": "our DFT code", "known_error": "In our tests on over 100 crystals, our DFT code's and VASP's mean charges of an element differed by 0.01 e in the median, and by about 0.3 e at most, in perchlorates, where our DFT code's match a calculation with all the electrons."}, "notes": ["Sites are numbered by element in the order of the structure's list, and are given only where an element's atoms differ by 0.05 e or more.", "A Bader charge is not an oxidation state: in a salt it's usually smaller, and in an alloy it also counts how the atoms share the space.", "Our own script averages the atoms' charges, and gives any maximum of the density on a bond between two like atoms of a non-metal or metalloid to those atoms.", "Electrons between the atoms, as in an electride, count as an atom's unless the density has a maximum there.", "The values leave out spin–orbit coupling."], "values": {"mean_charges_e": {"Mg": 1.59, "Nb": 1.16, "Ni": -1.08, "Sn": -0.3}, "charges_of_unlike_sites_e": {"Ni1": -1.04, "Ni2": -1.11, "Sn1": -0.14, "Sn2": -0.45}, "mean_basin_volumes_Å3": {"Mg": 6.1, "Nb": 16.0, "Ni": 18.0, "Sn": 25.3}}, "structure": {"cell": {"a": 4.209, "c": 21.268}, "sites": [["Mg", "3a", 0, 0, 0], ["Nb", "3a", 0, 0, 0.4974], ["Ni", "3a", 0, 0, 0.1276], ["Ni", "3a", 0, 0, 0.6168], ["Sn", "3a", 0, 0, 0.2483], ["Sn", "3a", 0, 0, 0.7457]], "relaxed_in": "r²SCAN", "starting_structure": "a calculated one, made by putting other elements into a structure from the Materials Project or the Crystallography Open Database and relaxing it with the learned potential PET-OMat"}, "ground_state": {"method": "r²SCAN", "program": "our DFT code", "energy_above_hull_meV_per_atom": 12, "magnetic_order": "none"}, "run_times": {"this_property": ["Our DFT code, r²SCAN single point with Bader charges (6 atoms, 864 k-points): 18 s on 4 vCPUs (AMD EPYC)."]}}